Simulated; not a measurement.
{"formula": "CsK2O", "space_group": "P-1", "property": "orbital make-up of the electronic states", "method": {"name": "r²SCAN+rVV10, with Löwdin's projections of the states", "program": "our DFT code", "known_error": "In our tests on 61 crystals, our DFT code and VASP agreed within 0.05 eV on a centre and 1 point on a share nine times in ten, but another choice of orbitals often changes a share by 10 to 60% of itself, and typically moves a centre by 0.1 eV, or by 0.3 for an early metal's d and 0.7 for a metal's p."}, "notes": ["Our DFT code projects the states on free atoms' orbitals, made orthogonal by Löwdin's method, and our own script averages over energy, so counts and shares are approximate.", "A shell's centre is the mean energy of the middle 80% of its filled states, over all its element's atoms, and its marks are the means around their 10% and 90% points. Its count includes its share of the bonds, so a formally empty shell has one too.", "What a shell has below the lowest energy that is counted, as in the 2s bands of N, O and F, is left out, so its count can be short.", "Energies are from the valence-band top, and states are counted down to −12 eV, or −17 for Cs 5p and K 3p. A shell may have gaps between its marks, so its centre is a mean and needn't be a level. Weight in a distant band can pull a mark far out, and the centre too.", "The shares of the highest filled and the lowest empty state are means over any states that are degenerate with them. Those within 0.3 eV can differ, since a flatter band nearby can outweigh that state.", "The empty d shell of Cs isn't projected on, so the other atoms' shares take in part of that weight.", "These states are calculated without spin–orbit coupling, which would split Cs 5p.", "The remaining notes are on the crystal's structure and ground state.", "r²SCAN+rVV10 can choose the wrong magnetic order, or give one to a crystal that really has none."], "caution": "Some of these results are doubtful; see the notes after them.", "values": {"filled_shells": {"Cs 5p": {"electrons_per_atom": 5.9, "centre_eV": -9.96, "lower_mark_eV": -10.3, "upper_mark_eV": -9.5}, "K 3p": {"electrons_per_atom": 5.8, "centre_eV": -15.01, "lower_mark_eV": -15.3, "upper_mark_eV": -14.7}, "O 2p": {"electrons_per_atom": 5.4, "centre_eV": -1.66, "lower_mark_eV": -1.9, "upper_mark_eV": -1.4}}, "shares_within_0.3_eV_of_the_valence_band_top_percent": {"O 2p": 8, "the rest": 92}, "shares_within_0.3_eV_of_the_conduction_band_bottom_percent": {"O 2p": 5, "the rest": 95}, "shares_of_the_highest_filled_state_percent": {"O 2p": 7, "the rest": 93}, "shares_of_the_lowest_empty_state_percent": {"O 2p": 4, "the rest": 96}}, "structure": {"cell": {"a": 7.215, "b": 7.273, "c": 9.676, "alpha": 60.42, "beta": 54.49, "gamma": 60.23}, "sites": [["Cs", "2i", 0.2445, 0.0811, 0.2815], ["K", "2i", -0.0101, 0.3251, 0.6932], ["K", "2i", 0.3844, 0.5458, 0.6857], ["O", "2i", 0.1736, 0.6575, 0.4969]], "relaxed_in": "r²SCAN+rVV10", "starting_structure": "a calculated one from the Open Quantum Materials Database"}, "ground_state": {"method": "r²SCAN+rVV10", "program": "our DFT code", "energy_above_hull_meV_per_atom": null, "magnetic_order": "antiferromagnetic"}, "notes_on_the_results": {"notes": ["The highest energy at which Cs 5p holds most of the states is −9.47 eV, and the next band begins 7.40 eV above that. The highest energy at which K 3p holds most of the states is −14.57 eV, and the next band begins 4.20 eV above that.", "The rest of the states lies in shells that aren't named, such as most elements' outer s, or in no orbital, as between the atoms. At the valence-band top and conduction-band bottom it is so large that the named shells are a poor description. Most metals' empty p shells aren't projected on, so their neighbours' counts and shares take in part of that weight.", "The remaining notes are on the crystal's structure and ground state.", "The crystal's relaxation moved far from the starting structure.", "The spin density's absolute value adds up to 0.46 μB per formula unit, and the moments within atomic spheres, without their signs, to 0.02. Before it's relaxed, this state lies 7.4 meV per atom below the one without spin. DFT often gives a crystal a spread spin that the real one lacks, so that spin, and any gap that it opens, may not be real.", "The energy above the hull has no value, since the competing phases weren't searched for spins that no one atom holds, which could lower them too. The crystal's state without spin lies at least 25 meV per atom above the hull, by our list of measured and predicted phases in the same method, and perhaps much more."]}, "run_times": {"this_property": ["Our DFT code, r²SCAN+rVV10 single point with density of states, 2 runs (8 atoms, 180 k-points, 648-point k-mesh for the density of states, spin-polarised): 7.4 to 10 min each on 16 vCPUs (Intel Xeon)."]}}